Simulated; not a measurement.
{"formula": "Cs2Ba3Cu2Sb2S10", "space_group": "C2/m", "property": "point defect", "of": {"defect": "F on S's site", "site": ["S", "8j", 0.1677, 0.2554, 0.2267]}, "method": {"name": "HSE06 supercell at one k-point, with the atoms held where r²SCAN+rVV10 left them after a search in PBEsol, and corrected for its size", "program": "VASP 6.6.1, with our DFT code for the band gap and the permittivities, and pydefect 0.10.1 for the correction"}, "notes": ["Charges from +3 to −3 were calculated, in a supercell of 57 atoms whose images lie 9.9 Å apart. There, at one mean-value k-point, away from Γ, VASP relaxed 24 defect structures with PBEsol, and then, with r²SCAN+rVV10, the best at each charge that the defect held. A relaxation stops, often at its first step in the second functional, once it is predicted to gain under 4 meV more in the first or 8 meV in the second, and that gain is counted. One that runs out of steps may have up to 50 meV left. The size correction (after Kumagai and Oba) uses a static permittivity of 10.0 to 14.6 by axis. Of three sites it is on the one that is lowest at a charge of +1, by 0.06 and 0.68 eV in PBEsol. Its other charges were started only there, and on another site its levels may differ.", "Only the nearest neighbours are listed, so longer bonds may be left out.", "The remaining notes are on the crystal's structure and ground state.", "r²SCAN+rVV10 puts Cu's and Ag's filled d levels too high, so such a compound's gap is typically 0.6 to 1.1 eV too narrow, and can close."], "caution": "Some of these results are doubtful; see the notes after them.", "values": {"host_band_gap_eV": 2.41, "stable_charges": [1, -1, -3], "further_charges_may_be_stable": true, "transition_levels": [{"charges": "+1/-1", "above_valence_band_eV": 0.91, "below_conduction_band_eV": 1.5}, {"charges": "-1/-3", "above_valence_band_eV": 1.75, "below_conduction_band_eV": 0.66}]}, "structure": {"cell": {"a": 16.109, "b": 7.41, "c": 9.362, "beta": 116.67}, "sites": [["Cs", "4i", 0.2888, 0, 0.0665], ["Ba", "2a", 0, 0, 0], ["Ba", "4i", 0.1655, 0, 0.5117], ["Cu", "4h", 0, 0.2923, 0.5], ["Sb", "4i", 0.4336, 0, 0.7772], ["S", "4i", 0.3844, 0, 0.4906], ["S", "8j", 0.063, 0.1448, 0.7359], ["S", "8j", 0.1677, 0.2554, 0.2267]], "relaxed_in": "r²SCAN+rVV10", "starting_structure": "a calculated one from the Open Quantum Materials Database"}, "ground_state": {"method": "r²SCAN+rVV10", "program": "our DFT code", "energy_above_hull_meV_per_atom": 0, "magnetic_order": "none"}, "notes_on_the_results": {"notes": ["VASP then ran HSE06 on five of the defect's structures and on the perfect cell, with the atoms held. Those are the states that were stable in r²SCAN or might become so, and the hybrid hasn't tested any other charge. The valence-band top is the perfect cell's highest level, moved by r²SCAN's step from its k-point to the true top, and the gap of 2.4 eV is HSE06's by our DFT code. These values leave out spin–orbit coupling, which hardly changes the ground state's gap.", "As the Fermi level rises through the gap, the defect's charge goes from +1 to −1, then −3. (+1/−1) lies 0.91 eV above the valence-band top and 1.50 eV below the conduction-band bottom. It takes more than one electron at once (negative U), and there the charge 0 lies 0.25 eV higher. (−1/−3) lies 1.75 eV above the valence-band top and 0.66 eV below the conduction-band bottom. It takes more than one electron at once, but there the charge −2 lies 0.04 eV higher, so near that a negative U isn't shown.", "Counting from the valence-band top, the study from r²SCAN+rVV10's energies, in the same gap, has (+1/−1) at 0.86 eV; (−1/−2) at 1.58 eV; (−2/−3) at 1.73 eV.", "At a charge of +1, it has 1 Sb at 2.10 Å, where S had 1 Sb at 2.43 Å, and lies 0.7 Å off the site. At a charge of −1, it has 2 Ba at 2.57 to 2.62 Å and 1 Sb at 2.90 Å, where S had 1 Sb at 2.43 Å, and lies 0.7 Å off the site, and one S atom has moved 0.9 Å towards the defect's site. At a charge of −3, it has 1 Ba at 2.52 Å, 2 Cs at 2.94 to 3.01 Å and 1 Sb at 2.95 Å, where S had 1 Sb at 2.43 Å, and lies 0.9 Å off the site, and 3 S atoms have moved 0.7 to 0.9 Å off their sites.", "In the study in r²SCAN, the last electron at a charge of −3 is bound hardly more deeply, if at all, than one that traps itself in the perfect crystal, which gains 0.77 eV with its self-interaction avoided. So it may belong or pass to the host, and that charge may not be stable. HSE06 often makes so wide a gap too narrow, by a few tenths of an eV or, in the widest, by over 2 eV, so levels may lie further from one edge or both than is given, and one just inside the true gap may be missed."], "on_the_method": {"known_error": "Twenty donors' levels were 0.13 eV from measured ones on average, but the eight deeper than 0.1 eV were 0.3 off and the worst 1.2."}}, "run_times": {"this_property": ["Our DFT code, r²SCAN single point (19 atoms, 3×3×3 k-mesh): 12 s on 4 vCPUs (AMD EPYC).", "Our DFT code, r²SCAN single point (19 atoms, 100 k-points): 11 s on 16 vCPUs (AMD EPYC).", "Our DFT code, r²SCAN single point with band energies, 3 runs (19 atoms, 3×3×3 k-mesh): from 11 s (bands at 17 k-points) to 16 s (bands at 68 k-points) on 16 vCPUs (AMD EPYC), summing to 41 s.", "Our DFT code, HSE06 single point with band energies (19 atoms, 3×3×3 k-mesh, bands at 3 k-points): 3.1 min on 16 vCPUs (AMD EPYC).", "Our DFT code, r²SCAN single point with band energies (19 atoms, 36 k-points, bands at 4 k-points): 32 s on 4 vCPUs (Intel Xeon).", "Our DFT code, r²SCAN DFPT Γ-point phonons, permittivity and Born charges with their ground state (19 atoms, 36 k-points, further k-points of its own for the field's response): 64 s on 16 vCPUs (AMD EPYC).", "pydefect, finite-size charge corrections, 44 runs: 1 to 4 s each on 4 vCPUs (AMD EPYC), summing to 1.7 min.", "Its runs, timed or not, include those on the perfect crystal, and the semilocal search for the defect's structures."]}}